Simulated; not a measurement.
{"formula": "EuCo2Ga8", "space_group": "Pbam", "property": "relaxed structure and formation energy", "method": {"name": "r²SCAN", "program": "dft", "known_error": "On alloys and other crystals with few anions or none in our tests, it missed measured formation enthalpies by 0.05 eV per atom and volumes by 1.5% on average. Its competing phases and elements may have used any of our builds. Put on one zero, their energies agreed within 0.13 meV per atom in nine of ten, but about one magnetic run in fifty ended in another state."}, "notes": ["A learned potential took the relaxation's first steps, and DFT finished it. No distortion of lower symmetry was looked for, except any that an order of spins or orbitals brings, so the crystal may be unstable against one.", "The hull is built from a list of measured and predicted phases of these elements, in the same method. Most of those were relaxed by a learned potential and then loosely by DFT, which in a few left the potential's cell as it was.", "In our tests the cohesive energies of 22 transition metals missed by 0.4 eV per atom on average, and a compound carries its elements' errors in proportion.", "The states at the Fermi level are averaged over about 0.1 eV.", "A label such as Co1 counts that element's sites, in the structure's order.", "Our list of phases has no other structure of this formula, so none was compared.", "r²SCAN can choose the wrong magnetic order in a metal."], "values": {"formation_energy_eV_per_atom": -0.342, "energy_above_hull_meV_per_atom": 0, "cohesive_energy_eV_per_atom": 3.46, "band_gap_eV": 0.0, "states_at_fermi_level_per_eV_per_atom": 0.21, "unenhanced_sommerfeld_coefficient_mJ_per_K2_per_mol_of_atoms": 0.49, "density_g_per_cm3": 7.85, "volume_Å3_per_atom": 15.91, "magnetic_order": "antiferromagnetic", "kind_of_order_is_decided_in_this_method": true, "net_moment_μB_per_formula_unit": 0.0, "dimensions_of_bonding": 3, "is_polar": false, "nearest_neighbours_Å": {"Co–Ga": 2.31, "Eu–Ga": 3.07}, "neighbours": {"Eu": "13 Ga at 3.07 to 3.31 Å", "Co1": "9 Ga at 2.31 to 2.58 Å and 1 Co at 2.79 Å", "Co2": "9 Ga at 2.33 to 2.59 Å", "Ga1 and Ga3": "2 Co at 2.31 to 2.34 Å (176 to 180° apart), 8 Ga at 2.77 to 2.90 Å and 2 Eu at 3.15 to 3.31 Å [cuboctahedron]", "Ga2": "4 Co at 2.44 Å and 8 Ga (2 at 2.64, 2 at 2.65 and 4 at 2.88 Å)", "Ga4": "3 Co (1 at 2.42, 1 at 2.49 and 1 at 2.51 Å) and 10 Ga at 2.88 to 3.10 Å", "Ga5, Ga6, Ga7, Ga8 and Ga9": "2 Co at 2.52 to 2.59 Å, 8 Ga at 2.58 to 3.10 Å and 2 Eu at 3.07 to 3.17 Å"}, "shortest_distances_of_other_pairs_Å": {"Eu–Co": 3.94, "Eu–Eu": 3.99}, "lowest_mixture_of_other_formulas": [{"formula": "CoGa2", "space_group": "P4/mmm", "share_of_atoms": 0.545, "formation_energy_eV_per_atom": -0.204, "structure_is_by_analogy": true}, {"formula": "EuGa4", "space_group": "I4/mmm", "share_of_atoms": 0.455, "formation_energy_eV_per_atom": -0.504, "structure_is_from": "the Materials Project"}], "energy_above_that_mixture_meV_per_atom": -2}, "structure": {"cell": {"a": 12.292, "b": 14.257, "c": 3.994}, "sites": [["Eu", "4g", 0.1564, 0.1806, 0], ["Co", "4g", 0.0341, 0.5933, 0], ["Co", "4g", 0.1522, 0.9025, 0], ["Ga", "2a", 0, 0, 0], ["Ga", "2d", 0, 0.5, 0.5], ["Ga", "4g", 0.0988, 0.7451, 0], ["Ga", "4g", 0.161, 0.455, 0], ["Ga", "4h", 0.0247, 0.8668, 0.5], ["Ga", "4h", 0.0492, 0.3189, 0.5], ["Ga", "4h", 0.1636, 0.6198, 0.5], ["Ga", "4h", 0.1703, 0.0087, 0.5], ["Ga", "4h", 0.2388, 0.8251, 0.5]], "relaxed_in": "r²SCAN", "before_relaxation": {"source": "a calculated one from the Materials Project", "space_group": "Pbam", "cell": {"a": 12.547, "b": 14.321, "c": 4.051}, "sites": [["Eu", "4g", 0.1574, 0.1806, 0], ["Co", "4g", 0.0336, 0.593, 0], ["Co", "4g", 0.152, 0.9028, 0], ["Ga", "2a", 0, 0, 0], ["Ga", "2d", 0, 0.5, 0.5], ["Ga", "4g", 0.0978, 0.745, 0], ["Ga", "4g", 0.162, 0.4547, 0], ["Ga", "4h", 0.0233, 0.8665, 0.5], ["Ga", "4h", 0.05, 0.3188, 0.5], ["Ga", "4h", 0.1633, 0.6203, 0.5], ["Ga", "4h", 0.1701, 0.0096, 0.5], ["Ga", "4h", 0.2388, 0.8257, 0.5]]}}, "notes_on_the_results": {"notes": ["The formation energy is relative to distorted bcc Eu (antiferromagnetic in r²SCAN), ferromagnetic fcc Co (lower in r²SCAN than its usual form) and α-Ga.", "The relaxed crystal is itself among the listed phases, one from the Materials Project, and the Materials Project or the COD lists a sample in its space group.", "r²SCAN puts Eu's filled 4f levels too high, which narrows the gap of a compound of divalent Eu or closes it, and its volume can be 5% too small. r²SCAN puts the magnetic metals Cr, Fe and Co too low in energy beside many of their compounds, so one that has been made can seem unstable, most of all where that element is among its competing phases. In our tests, the formation energies of CoSb, Co₂P, Zr₂Co, HfCo₂, FeGe, FeSi and Cr₃Si lay about 0.1 to 0.2 eV per atom above measured ones, but those of Pt's alloys with Cr or Fe (CrPt₃, FePt, FePt₃ and Fe₃Pt) lay about as far below."]}, "run_times": {"relaxation_and_ground_state": ["The learned potential PET-OMat, first guess at the structure, which DFT may not use (44 atoms): 14 s on 4 vCPUs (AMD EPYC).", "r²SCAN single point, 17 runs (spin-polarised): from 25 s (44 atoms, 12 k-points) to 4.7 min (44 atoms, 132 k-points) on 16 vCPUs (Intel Xeon), summing to 38 min.", "r²SCAN relaxation (44 atoms, 81 k-points, spin-polarised, 5 steps): 2.6 min on 16 vCPUs (Intel Xeon).", "r²SCAN single point with band energies (44 atoms, 132 k-points, bands at 84 k-points, spin-polarised): 5.3 min on 16 vCPUs (Intel Xeon).", "Together these used 12 vCPU-hours."]}}